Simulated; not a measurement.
{"formula": "CeSn3", "space_group": "Pm-3m", "property": "the elastic constants, and the bulk, shear and Young's moduli", "method": {"name": "small strains, starting from the crystal as relaxed in r²SCAN+D3", "program": "our DFT code", "run_in": "r²SCAN+D3", "as_run": ["Our DFT code strained the relaxed crystal, in r²SCAN+D3."], "in_general": "The cell is strained slightly along each independent direction, its atoms are relaxed, and the elastic constants are read from the stresses, in the ground state's own method and magnetic order. The moduli are Hill's means for a dense polycrystal at 0 K. They say how a perfect crystal gives at first, and nothing of when it yields or breaks. Our DFT code, VASP or ABINIT gives the forces and stresses, and our own scripts fit the constants to them. Outside our DFT code they also relax the atoms, and they correct VASP's stress for its cutoff."}, "notes": ["Our DFT code strained the relaxed crystal, in r²SCAN+D3."], "caution": "Some of these results are doubtful; see the notes after them.", "structure": {"cell": {"a": 4.689}, "sites": [["Ce", "1a", 0, 0, 0], ["Sn", "3c", 0, 0.5, 0.5]], "relaxed_in": "r²SCAN+D3", "starting_structure": "a measured one from the Crystallography Open Database"}, "values": {"bulk_modulus_in_GPa": null, "shear_modulus_in_GPa": null, "Young's_modulus_in_GPa": null}, "notes_on_the_results": {"notes": ["Stiffness: no reliable result. A strained cell lies 0.7 meV per atom lower than it would if its stress were linear in the strain, so the stresses give no reliable elastic constants. That can happen where a strain lets an open shell's orbitals or spins settle into another state, or where the crystal is near an instability.", "A linear fit to the stresses all the same gives, in GPa, C₁₁ = 90.6, C₁₂ = 53.1, C₄₄ = 41.0 (atoms relaxed under strains of about 2%). Hill's mean of those gives a bulk modulus of 65.6 GPa and a shear modulus of 30.0 GPa. These numbers may be far off, and don't count as results."]}, "run_times": {"this_calculation": ["Our DFT code, r²SCAN+D3 relaxation in a fixed cell for the elastic constants, 3 runs (8 atoms, 10×10×10 k-mesh, spin-polarised, 1 step): 18 s to 1.7 min each on 16 vCPUs, summing to 3.5 min."]}}